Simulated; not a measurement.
{"formula": "Cr3S4", "space_group": "C2/m", "property": "altermagnetism and spin splitting", "method": {"name": "r²SCAN", "program": "dft", "known_error": "Its classing of a given order agreed with a second analysis for all 137 antiferromagnets in our tests, so it is as sure as the calculated order and structure."}, "notes": ["These values belong to the calculated collinear order, which may well not be the real one, and another order would have others.", "The remaining notes are on the crystal's structure and ground state.", "Without a U, r²SCAN can turn an insulating sulfide or selenide with moments into a metal, as r²SCAN did GaV₄S₈ in our tests, though most such metals had no gap in HSE06 either.", "r²SCAN can give a metal moments that are too large, or that the real one lacks, and can choose the wrong order.", "r²SCAN's large moments on Cr made several metals' volumes over 5% too large in our tests."], "caution": "The crystal's structure or ground state is in some doubt; see the notes after the results.", "values": {"is_altermagnet": false, "largest_spin_moment_within_a_sphere_μB": 3.19}, "measured": ["Measured: ordered moment 2.3 μB (monoclinic, for Cr, neutron diffraction)."], "structure": {"cell": {"a": 12.665, "b": 3.47, "c": 5.966, "beta": 116.75}, "sites": [["Cr", "2a", 0, 0, 0], ["Cr", "4i", 0.2588, 0, 0.2794], ["S", "4i", 0.1242, 0, 0.4558], ["S", "4i", 0.3628, 0, 0.0196]], "relaxed_in": "r²SCAN", "starting_structure": "a calculated one from the Materials Project"}, "ground_state": {"method": "r²SCAN", "program": "dft", "energy_above_hull_meV_per_atom": 0, "magnetic_order": "antiferromagnetic"}, "notes_on_the_results": {"notes": ["In the calculated order, spins are opposed in all of the Cr1–Cr2 pairs at 2.93 Å and in all of the Cr2–Cr2 pairs at 3.24 Å. An element's sites are numbered as they come in the structure. The real crystal's pattern can be another.", "It isn't an altermagnet, since a translation takes one spin's atoms to the other's, which makes the two spins' bands the same at every k-point. None of the orders that were searched is one.", "The remaining notes are on the crystal's structure and ground state.", "Against the structure on which the magnetic orders were first compared, the lowest one's relaxation strains the crystal by up to 1.9% and shifts atoms by up to 0.07 Å."]}}